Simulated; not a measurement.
{"formula": "Cu3TaTe4", "space_group": "P-43m", "property": "Bader charges", "method": {"name": "r²SCAN+rVV10, with Bader's analysis of the density", "program": "our DFT code", "known_error": "In our tests on over 100 crystals, our DFT code's and VASP's mean charges of an element differed by 0.01 e in the median, and by about 0.3 e at most, in perchlorates, where our DFT code's match a calculation with all the electrons."}, "notes": ["A Bader charge is not an oxidation state: in a salt it's usually smaller, and in an alloy it also counts how the atoms share the space.", "Our own script averages the atoms' charges, and gives any maximum of the density on a bond between two like atoms of a non-metal or metalloid to those atoms.", "The values leave out spin–orbit coupling.", "The remaining notes are on the crystal's structure and ground state.", "r²SCAN+rVV10 puts Cu's and Ag's filled d levels too high, so such a compound's gap is typically 0.6 to 1.1 eV too narrow, and can close."], "structure": {"cell": {"a": 5.902}, "sites": [["Cu", "3c", 0, 0.5, 0.5], ["Ta", "1b", 0.5, 0.5, 0.5], ["Te", "4e", 0.2408, 0.2408, 0.2408]], "relaxed_in": "r²SCAN+rVV10", "starting_structure": "a calculated one from the Materials Project"}, "values": {"mean_charges_e": {"Cu": 0.13, "Ta": 1.38, "Te": -0.44}, "mean_basin_volumes_Å3": {"Cu": 15.9, "Ta": 16.3, "Te": 35.4}}, "ground_state": {"method": "r²SCAN+rVV10", "program": "our DFT code", "energy_above_hull_meV_per_atom": 0, "magnetic_order": "none"}, "run_times": {"this_property": ["Our DFT code, r²SCAN+rVV10 single point with Bader charges (8 atoms, 256 k-points): 13 s on 4 vCPUs (AMD EPYC)."]}}